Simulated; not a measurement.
{"formula": "K2PtCl6", "space_group": "Fm-3m", "property": "infrared spectrum", "method": {"name": "r²SCAN+rVV10, from the harmonic vibrations at Γ and the Born charges, with the response to a field in r²SCAN", "program": "dft", "known_error": "In our tests of r²SCAN on 200 measured infrared and Raman lines of 41 crystals, half of the frequencies were within 1.6% and nine in ten within 7%, soft ones worst, but no intensity was compared with a measurement."}, "notes": ["By symmetry, the optical modes are A1g + Eg + 2T2g, seen in Raman spectra alone; 3T1u, seen in infrared spectra alone; and T1g + T2u, seen in neither.", "Only a few kinds of bond are examined in naming a mode's motion, so it may also stretch others.", "The lines are at their harmonic, transverse frequencies, and a negative one is imaginary. Stability away from Γ wasn't calculated. Intensities are areas, averaged over directions and for a mole of the formula as it's written. A relative one has the largest as 100, and is null where symmetry forbids the line. Only the main shares of the kinetic energy are given.", "The values leave out spin–orbit coupling.", "The remaining notes are on the crystal's structure and ground state.", "In our tests on compounds of Rh, Ir, Pd, Pt or Au with oxygen or a halogen, the gap in r²SCAN+rVV10 was typically 30 to 50% narrower than HSE06's, which may itself be too wide.", "With spin–orbit coupling a gap in r²SCAN+rVV10 is usually too narrow, so it needn't be nearer the real one than the gap without."], "caution": "Some of these results are doubtful; see the notes after them.", "structure": {"cell": {"a": 9.661}, "sites": [["K", "8c", 0.25, 0.25, 0.25], ["Pt", "4a", 0, 0, 0], ["Cl", "24e", 0.2407, 0, 0]], "relaxed_in": "r²SCAN+rVV10", "starting_structure": "a measured one from the Crystallography Open Database"}, "values": {"infrared_active_lines": 3, "strongest_line_cm-1": 337, "its_intensity_km_per_mol": 333, "total_intensity_km_per_mol": 601, "highest_polar_longitudinal_frequency_cm-1": 349, "lines": [{"frequency_cm-1": -15, "symmetry": "T1g", "relative_intensity": null, "raman_active": false, "kinetic_energy": "Cl 100%", "motion": "turns PtCl₆ groups"}, {"frequency_cm-1": 80, "symmetry": "T1u", "relative_intensity": 78, "raman_active": false, "kinetic_energy": "K 83%"}, {"frequency_cm-1": 81, "symmetry": "T2g", "relative_intensity": null, "raman_active": true, "kinetic_energy": "K 98%"}, {"frequency_cm-1": 144, "symmetry": "T2u", "relative_intensity": null, "raman_active": false, "kinetic_energy": "Cl 100%", "motion": "bends PtCl₆ groups"}, {"frequency_cm-1": 169, "symmetry": "T2g", "relative_intensity": null, "raman_active": true, "kinetic_energy": "Cl 98%", "motion": "bends PtCl₆ groups"}, {"frequency_cm-1": 184, "symmetry": "T1u", "relative_intensity": 3, "raman_active": false, "kinetic_energy": "Cl 78%, Pt 21%", "motion": "bends PtCl₆ groups"}, {"frequency_cm-1": 320, "symmetry": "Eg", "relative_intensity": null, "raman_active": true, "kinetic_energy": "Cl 100%", "motion": "stretches Pt–Cl antisymmetrically"}, {"frequency_cm-1": 337, "symmetry": "T1u", "relative_intensity": 100, "raman_active": false, "kinetic_energy": "Cl 72%, Pt 28%", "motion": "stretches Pt–Cl antisymmetrically"}, {"frequency_cm-1": 353, "symmetry": "A1g", "relative_intensity": null, "raman_active": true, "kinetic_energy": "Cl 100%", "motion": "stretches Pt–Cl symmetrically"}]}, "measured": ["The measured highest zone-centre phonon that isn't an LO mode is 346 cm⁻¹, by vibrational spectroscopy (Parker et al., Inorganic Chemistry, 2022).", "A measured frequency includes anharmonicity, which a harmonic one leaves out, and a mode that the measurement doesn't see can lie higher."], "ground_state": {"method": "r²SCAN+rVV10", "program": "dft", "energy_above_hull_meV_per_atom": 0, "magnetic_order": "none"}, "notes_on_the_results": {"notes": ["The Born charges, as means over directions and each element's atoms, are 1.23 for K, 1.46 for Pt and −0.65 for Cl. A line's dipole needn't follow from the mean Born charges, since their principal values run from −1.39 to −0.29 for Cl. A flat surface's strongest phonon polariton, at which the permittivity is −1, lies at 346 cm⁻¹.", "The lowest vibration at Γ, at 15i cm⁻¹, is too near zero to tell whether the crystal would distort.", "The remaining notes are on the crystal's structure and ground state.", "An estimate puts this formula's other structure higher. It rests on a stored DFT result in the DFT code's r²SCAN, shifted by a fit to the scale of the DFT code's r²SCAN+rVV10. Only the shift depends on a structure that a learned potential relaxed."]}, "run_times": {"this_property": ["r²SCAN+rVV10 finite-difference Γ-point phonons with their ground state (9 atoms, 4×4×4 k-mesh): 16 s on 16 vCPUs (AMD EPYC).", "r²SCAN DFPT permittivity and Born charges with their ground state (9 atoms, 4×4×4 k-mesh, further k-points of its own for the field's response): 17 s on 4 vCPUs (AMD EPYC).", "Together these used 5.4 vCPU-minutes."]}}